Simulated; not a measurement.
{"formula": "HgB4O7", "space_group": "Pmn2_1", "property": "piezoelectric response", "method": {"name": "r²SCAN, from the Berry phases and stresses of strained cells, the Born charges and the vibrations at Γ, at 0 K", "program": "dft", "known_error": "In our tests of r²SCAN on three crystals like wurtzite, d₃₃ was 2 to 20% from the measured one, and a soft crystal's coefficients, or those whose electrons' and atoms' parts largely cancel, can be much further off."}, "notes": ["The coefficients are the independent ones of one domain, in Voigt's notation, with x along a and y in the plane of a and b. e is for a held strain, and d for a free crystal. Both change sign in the inverted crystal.", "The values leave out spin–orbit coupling.", "The remaining notes are on the crystal's structure and ground state.", "The measured crystal that matches it was made under high pressure, and may be only metastable at normal pressure.", "A real form can lie above another if it is made at high pressure or temperature. DFT can also misrank two forms, as r²SCAN puts rutile above anatase, and hcp Co above bcc.", "The gap in r²SCAN is typically 20 to 30% too narrow, by our tests."], "structure": {"cell": {"a": 10.678, "b": 4.39, "c": 4.193}, "sites": [["Hg", "2a", 0, 0.1805, 0], ["B", "4b", 0.1204, 0.6734, 0.4933], ["B", "4b", 0.249, 0.8258, 0.9717], ["O", "2a", 0, 0.7742, 0.3846], ["O", "4b", 0.1343, 0.7287, 0.8321], ["O", "4b", 0.1398, 0.3535, 0.4192], ["O", "4b", 0.2227, 0.8646, 0.3283]], "relaxed_in": "r²SCAN", "starting_structure": "a measured one from the Crystallography Open Database"}, "values": {"largest_longitudinal_e_C_per_m2": 1.34, "largest_longitudinal_d_pC_per_N": 6.0, "largest_shear_d_pC_per_N": 11.2, "size_of_hydrostatic_d_pC_per_N": 8.1, "largest_longitudinal_g_mV_m_per_N": 50.3, "largest_thickness_coupling_k2_percent": 5.4, "largest_shear_thickness_coupling_k2_percent": 6.8, "largest_clamped_film_e31f_C_per_m2": 1.16, "largest_harvesting_figure_GPa": 11.8, "e_C_per_m2": {"e15": 0.71, "e24": 0.82, "e31": 1.28, "e32": 1.24, "e33": 0.89}, "d_pC_per_N": {"d15": 11.2, "d24": 7.9, "d31": 3.5, "d32": 3.1, "d33": 1.4}, "elastic_constants_GPa": {"C11": 295, "C12": 53.5, "C13": 50.3, "C22": 316, "C23": 53.7, "C33": 374, "C44": 104, "C55": 63.4, "C66": 44.2}}, "ground_state": {"method": "r²SCAN", "program": "dft", "energy_above_hull_meV_per_atom": 34, "magnetic_order": "none"}, "notes_on_the_results": {"notes": ["The longitudinal e is largest in size along (x, y, z) = (0.00, 0.72, 0.69), at +1.34 C/m². Of that, +0.10 comes from the electrons with the atoms held, and +1.24 from the atoms' shifts, to which the vibration at 100 cm⁻¹ (43% Hg, 43% O and 14% B, by kinetic energy) gives +0.94.", "A plate's most nearly longitudinal thickness vibration has a coupling k² of up to 5.4%, with the plate's normal along (x, y, z) = (0.71, 0.35, 0.61). Along it, the static permittivity with the cell held is 12.7, and the stiffness against stretching is 240 GPa. A shear thickness vibration's k² is up to 6.8%, with the normal along a. Its motion is along (x, y, z) = (0.00, 0.00, 1.00), with an e of 0.71 C/m² in size and a stiffness at zero field of 63.4 GPa. The static permittivity along that normal is 12.2.", "In a film that its substrate holds in the plane, the transverse coefficient e₃₁,f, which is the charge on its faces for a stretch in the plane, is up to 1.16 C/m² in size, with the film's normal along c. With that normal, e₃₁,f is +1.16 C/m² for a stretch along (x, y, z) = (1.00, 0.00, 0.00), against +1.12 for one across that. Of the +1.16, +0.44 comes from the electrons with the atoms held, and +0.72 from the atoms' shifts, to which the vibration at 100 cm⁻¹ (43% Hg, 43% O and 14% B, by kinetic energy) gives +1.21. The harvesting figure e₃₁,f²/ε is up to 11.8 GPa, with the normal along c, where the film's relative permittivity is 12.9.", "In size, the largest longitudinal d is 6.0 pC/N, along (x, y, z) = (0.79, 0.00, 0.61). The largest voltage coefficient g of a plate with electrodes on its faces, which is d over the free crystal's permittivity, both along its normal, is 50.3 mV m/N, along (x, y, z) = (0.80, 0.00, 0.60). The largest shear coefficient of any cut is 11.2 pC/N in size, with the field along a, and the shear in a plane that contains the field. The hydrostatic coefficient, which is the polarisation that an equal pressure on all sides gives, is 8.1 pC/N in size. For a field along the polar axis, in whichever sense gives the larger result, the least of the three principal strain coefficients is 1.4 pC/N, so the crystal swells in every direction.", "The remaining notes are on the crystal's structure and ground state.", "The crystal lies 34 meV per atom above another structure of this formula, one from the Materials Project in space group Pbca."]}, "run_times": {"this_property": ["r²SCAN DFPT Γ-point phonons, permittivity and Born charges with their ground state (24 atoms, 80 k-points, further k-points of its own for the field's response): 72 s on 16 vCPUs (AMD EPYC).", "r²SCAN single point with Berry-phase polarisation, 7 runs (24 atoms, 108 k-points): 17 to 23 s each on 4 vCPUs (AMD EPYC), summing to 2.4 min.", "Together these used 29 vCPU-minutes."]}}